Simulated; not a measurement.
{"formula": "Th2Se5", "space_group": "Pbcn", "property": "relaxed structure and ground state", "method": {"name": "r²SCAN0", "program": "dft", "in_general": "The crystal is relaxed with density functional theory in a plane-wave PAW code, using r²SCAN0, a hybrid of r²SCAN with a quarter of exact exchange, with spin. DFT starts from a learned potential's guess (PET-MAD or PET-OMat) where that lies near the starting structure, and from the starting structure too where the guess goes far. A few collinear magnetic orders are tried wherever a moment survives, and the relaxation keeps the starting symmetry unless such an order lowers it. All this is at 0 K, for perfectly ordered crystals, without zero-point energy, spin–orbit coupling, a Hubbard U or long-range dispersion forces. Here r²SCAN relaxes each crystal first and searches its magnetic orders. r²SCAN0 then relaxes it again on a coarser k-mesh, and its energy is corrected to the usual mesh by the change that r²SCAN shows between the two. In HSE06, where we tested it, that leaves an error of about 2 meV per atom in an insulator, and up to 20 in a metal. Where both functionals give a crystal no moments and a gap of over 0.15 eV, and r²SCAN shows that the coarser mesh displaces its structure, that is corrected in the same way.", "caveats": ["Here k is in the reciprocal axes of the conventional cell. r²SCAN0 is meant for wide gaps. In our tests, those that it put under 5 eV were 0.8 eV too wide on average."]}, "notes": ["Thorium has no stable isotope, so this crystal is radioactive."], "values": {"volume_Å3_per_atom": 24.51, "density_g_per_cm3": 8.31, "formation_energy_eV_per_atom": -1.91, "band_gap_eV": 2.34, "least_direct_gap_eV": 2.4, "magnetic_order": "none"}, "structure": {"cell": {"a": 8.005, "b": 10.654, "c": 8.049}, "sites": [["Th", "8d", 0.2644, 0.147, -0.0168], ["Se", "4c", 0, 0.7486, 0.25], ["Se", "8d", 0.1067, 0.1017, 0.358], ["Se", "8d", 0.1342, 0.3919, 0.1151]], "relaxed_in": "r²SCAN0", "starting_structure": "a measured one from the Crystallography Open Database", "before_relaxation": {"space_group": "Pbcn", "cell": {"a": 7.922, "b": 10.715, "c": 7.938}, "sites": [["Th", "8d", 0.245, 0.147, 0.007], ["Se", "4c", 0, 0.755, 0.25], ["Se", "8d", 0.1, 0.112, 0.372], ["Se", "8d", 0.14, 0.4, 0.129]]}}, "measured": ["Measured at an unlisted temperature: a = 7.922 Å, b = 10.715 Å and c = 7.938 Å (Zeitschrift für Kristallographie 214, 341, 1999; COD 8103517). The relaxed volume is 1.9% larger. In the measured cell, the relaxed fractional coordinates put every atom within 0.25 Å of its measured place."], "notes_on_the_results": {"notes": ["Relaxed Th₂Se₅: space group Pbcn, 28 atoms in the primitive cell, 24.51 Å³ per atom, 8.31 g/cm³", "Neighbours: Th has 10 Se at 3.00 to 3.31 Å. Se1 has 4 Th (2 at 3.04 and 2 at 3.06 Å). Se2 has 2 Se at 2.44 and 2.93 Å and 4 Th at 3.04 to 3.31 Å. Se3 has 2 Se at 2.93 and 3.06 Å and 4 Th at 3.00 to 3.10 Å.", "DFT ends in this structure both from the starting structure and from a learned potential's guess. Those two relaxations were in r²SCAN, from whose result r²SCAN0 went on.", "Formation energy: −1.910 eV per atom, from fcc Th (space group Fm-3m) and trigonal Se (space group P3_121).", "Magnetism: no moments.", "r²SCAN had relaxed the crystal to 24.72 Å³ per atom.", "Band gap (r²SCAN0): 2.34 eV, indirect, from a point near k = (0.43, 0.49, 0.08) to a point near k = (0.25, 0, 0.25). The least direct gap is 2.40 eV, at a point near k = (0.43, 0, 0.08). On this structure r²SCAN's gap is 1.26 eV, and its least direct gap is 1.30 eV. Here k is in the reciprocal axes of the conventional cell. r²SCAN0 is meant for wide gaps. In our tests, those that it put under 5 eV were 0.8 eV too wide on average."]}, "run_times": {"this_calculation": ["The learned potential PET-MAD, first guess at the structure, which DFT may not use (28 atoms): 11 s on 4 vCPUs (Intel Xeon).", "r²SCAN single point, 5 runs (28 atoms): from 20 s (72 k-points) to 61 s (3×3×3 k-mesh, spin-polarised) on 16 vCPUs, summing to 2.7 min.", "r²SCAN single point, 2 runs (28 atoms, 8 k-points): 22 to 42 s each on 4 vCPUs (Intel Xeon).", "r²SCAN relaxation, 3 runs (28 atoms): from 25 s (3×3×3 k-mesh, 7 steps) to 55 s (64 k-points, 6 steps) on 16 vCPUs (AMD EPYC), summing to 1.9 min.", "r²SCAN relaxation, 2 runs (28 atoms, 8 k-points): 28 s (6 steps) and 78 s (5 steps) on 4 vCPUs.", "r²SCAN0 relaxation (28 atoms, 8 k-points, 7 steps): 4.1 min on 16 vCPUs (Intel Xeon).", "r²SCAN0 single point (28 atoms, 8 k-points): 72 s on 16 vCPUs (Intel Xeon).", "r²SCAN single point with band energies, 6 runs (28 atoms, 3×3×3 k-mesh): from 28 s (bands at 60 k-points) to 39 s (bands at 36 k-points) on 16 vCPUs, summing to 3.3 min.", "r²SCAN0 single point with band energies (28 atoms, 24 k-points, bands at 5 k-points): 2.0 min on 32 vCPUs (Intel Xeon).", "Together these used 4.8 vCPU-hours."]}}